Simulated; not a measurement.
{"formula": "BaDyCo4O7", "space_group": "Cmc2_1", "property": "effective masses", "method": {"name": "r²SCAN+U without spin–orbit coupling or phonons, as the bare bands' conductivity masses, averaged over each edge's carriers at 300 K", "program": "Our DFT code and BoltzTraP2 26.3.1"}, "notes": ["A carrier's mass is the harmonic mean over directions.", "The distance to the next band is the least at one k-point, among the states within 0.1 eV of the edge.", "Real 4f levels, which are left out, can lie within the gap, and then take the place of a band edge.", "The moments are held in their order, which a real crystal may have lost at 300 K. Another order, even of nearly the same energy, can halve or double a heavy mass.", "Values are capped at 50 mₑ. A heavier mass is only rough, and the interpolation's noise can make it far too light.", "These masses can depend strongly on the U, and with the same U two codes differed by a quarter in one of our tests. Real carriers in such a crystal may hop as small polarons, which are left out.", "The remaining notes are on the crystal's structure and ground state.", "Dy is calculated as trivalent, with its 4f electrons held in the core, so their moment and levels are left out. Its PAW file is pslibrary's, regenerated with an added f projector that was set by agreement with VASP.", "In our tests on oxides, the gap in r²SCAN with a U missed measured ones by 0.5 eV on average, and was about as often too wide as too narrow.", "r²SCAN+U can choose the wrong magnetic order, or give one to a crystal that really has none.", "With a U, an order of the d orbitals can distort a crystal far more than it really does."], "caution": "Some of these results are doubtful; see the notes after them.", "values": {"electron_mass_mₑ": 16, "electron_masses_by_direction_mₑ": {"along a": 8.3, "along c": 14, "along b": "over 50"}, "electron_density_of_states_mass_mₑ": 9.1, "effective_density_of_conduction_states_at_300_K_per_cm3": 6.9e+20, "distance_to_the_next_conduction_band_of_its_spin_eV": 0.0, "hole_mass_mₑ": 4.4, "hole_masses_by_direction_mₑ": {"along a": 2.1, "along c": 4.9, "along b": "over 50"}, "hole_density_of_states_mass_mₑ": 7.1, "effective_density_of_valence_states_at_300_K_per_cm3": 4.8e+20, "distance_to_the_next_valence_band_of_its_spin_eV": 0.0}, "structure": {"cell": {"a": 6.335, "b": 10.941, "c": 10.29}, "sites": [["Ba", "4a", 0, 0.1832, 0], ["Dy", "4a", 0, 0.1533, 0.3688], ["Co", "4a", 0, 0.3411, 0.6764], ["Co", "4a", 0, 0.4984, 0.4388], ["Co", "8b", 0.2458, 0.098, 0.6917], ["O", "4a", 0, 0.0327, 0.7812], ["O", "4a", 0, 0.3352, 0.4851], ["O", "4a", 0, 0.4923, 0.2556], ["O", "8b", 0.2299, 0.4118, 0.0014], ["O", "8b", 0.235, 0.2286, 0.2298]], "relaxed_in": "r²SCAN+U (U = 2.3 eV on Co)", "starting_structure": "a calculated one from the Materials Project"}, "ground_state": {"method": "r²SCAN+U", "program": "our DFT code", "energy_above_hull_meV_per_atom": 11, "magnetic_order_without_4f_moments": "antiferromagnetic"}, "notes_on_the_results": {"notes": ["Electrons: 8.31 mₑ along a, 14.0 along c and 990 along b, with a harmonic mean of 15.6. Their density-of-states mass, with all bands and valleys, is 9.13 mₑ. At the edge's own wavevector, the next band of its spin lies 0.08 eV higher. Among the states within 0.1 eV of the edge, that vertical distance falls to zero.", "Holes: 2.09 mₑ along a, 4.88 along c and 210 along b, with a harmonic mean of 4.36. Their density-of-states mass, with all bands and valleys, is 7.13 mₑ. Two bands of one spin meet at the edge, to within 5 meV.", "The gap of these bands, 1.06 eV, is well under HSE06's, 2.15, but HSE06 can overstate the gaps of such compounds, so either may be the nearer.", "The magnetic cell is twice as large as the crystal's primitive cell. That folds the bands, so the next band can be the same one, brought from another wavevector.", "The remaining notes are on the crystal's structure and ground state.", "The crystal's relaxation began in space group P6_3mc with 26 atoms in the primitive cell, and didn't keep that symmetry."], "on_the_method": {"known_error": "We have no test on magnets or on bands as narrow as its electrons' and holes', whose masses depend strongly on the functional and the U, and whose real carriers often hop as small polarons."}}, "run_times": {"this_property": ["Our DFT code, r²SCAN+U single point with band energies, 8 runs (52 atoms, 54 k-points, spin-polarised): from 46 s (bands at 2 k-points) to 8.0 min (bands at 160 k-points) on 16 vCPUs (AMD EPYC), summing to 41 min.", "BoltzTraP2, band interpolation and Boltzmann transport (52 atoms, 32 bands, 202 irreducible k-points): 5 s on 4 vCPUs (Intel Xeon).", "Together these used 11 vCPU-hours."]}}